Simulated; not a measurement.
{"formula": "Rb2TlSbCl6", "space_group": "P2_1/c", "property": "relaxed structure and formation energy", "method": {"name": "r²SCAN+rVV10", "program": "our DFT code"}, "notes": ["A learned potential took the relaxation's first steps, and DFT finished it. No distortion of lower symmetry was looked for, except any that an order of spins or orbitals brings, so the crystal may be unstable against one.", "The values with spin–orbit coupling rest on a further run, with no atom moved. All the others leave it out. In our tests on six compounds, our DFT code and VASP differed by 0.01 eV per atom on average in the coupling's effect on the formation energy.", "The hull is built from a list of measured and predicted phases of these elements, in the same method. Most of those were relaxed by a learned potential and then loosely by DFT, which in a few left the potential's cell as it was.", "Without spin–orbit coupling, which lowers free atoms of Tl, Pb, Bi and Po, the cohesive energy is too high.", "A label such as Cl1 counts that element's sites, in the structure's order.", "The formation energy is relative to bcc Rb, hcp Tl, rhombohedral Sb and Cl₂ molecules.", "Without spin–orbit coupling, the gap in r²SCAN+rVV10 of a halide of Tl or Pb is typically about 10% too narrow.", "With spin–orbit coupling a gap in r²SCAN+rVV10 is usually too narrow, so it needn't be nearer the real one than the gap without."], "values": {"formation_energy_eV_per_atom": -1.618, "energy_above_hull_meV_per_atom": 25, "cohesive_energy_eV_per_atom": 3.09, "band_gap_eV": 2.4, "gap_is_direct": true, "least_direct_gap_eV": 2.4, "density_g_per_cm3": 3.65, "volume_Å3_per_atom": 32.3, "magnetic_order": "none", "formation_energy_with_spin_orbit_eV_per_atom": -1.597, "band_gap_with_spin_orbit_eV": 2.0, "least_direct_gap_with_spin_orbit_eV": 2.0, "dimensions_of_bonding": 3, "is_polar": false, "nearest_neighbours_Å": {"Sb–Cl": 2.65, "Tl–Cl": 3.06, "Rb–Cl": 3.25}, "neighbours": {"Rb": "8 Cl at 3.25 to 3.83 Å [1 more Cl at 4.37 Å]", "Tl": "6 Cl (2 at 3.06, 2 at 3.11 and 2 at 3.12 Å) [TlCl₆ octahedron, angles 85 to 95°]", "Sb": "6 Cl (2 at 2.65, 2 at 2.66 and 2 at 2.67 Å) [SbCl₆ octahedron]", "Cl1": "1 Sb at 2.66 Å, 1 Tl at 3.11 Å and 3 Rb (1 at 3.27, 1 at 3.49 and 1 at 3.69 Å)", "Cl2": "1 Sb at 2.67 Å, 1 Tl at 3.12 Å and 3 Rb (1 at 3.33, 1 at 3.46 and 1 at 3.83 Å)", "Cl3": "1 Sb at 2.65 Å, 1 Tl at 3.06 Å and 2 Rb at 3.25 and 3.26 Å"}, "lowest_mixture_of_other_formulas": [{"formula": "Rb2SbCl5", "space_group": "P2_1/c", "share_of_atoms": 0.8, "formation_energy_eV_per_atom": -1.751, "structure_is_by_analogy": true}, {"formula": "TlCl", "space_group": "Pm-3m", "share_of_atoms": 0.2, "formation_energy_eV_per_atom": -1.214, "structure_is_from": "the Materials Project"}], "energy_above_that_mixture_meV_per_atom": 25}, "structure": {"cell": {"a": 7.318, "b": 8.161, "c": 12.877, "beta": 122.85}, "sites": [["Rb", "4e", 0.2132, 0.0871, 0.7506], ["Tl", "2a", 0, 0, 0], ["Sb", "2d", 0.5, 0, 0.5], ["Cl", "4e", 0.1504, 0.1684, 0.4512], ["Cl", "4e", 0.281, 0.7181, 0.4403], ["Cl", "4e", 0.3836, 0.039, 0.2678]], "relaxed_in": "r²SCAN+rVV10", "before_relaxation": {"source": "a calculated one from the Alexandria database", "space_group": "P2_1/c", "cell": {"a": 7.72, "b": 8.17, "c": 13.501, "beta": 124.62}, "sites": [["Rb", "4e", 0.2238, 0.071, 0.7486], ["Tl", "2a", 0, 0, 0], ["Sb", "2d", 0.5, 0, 0.5], ["Cl", "4e", 0.1684, 0.18, 0.4488], ["Cl", "4e", 0.2666, 0.7263, 0.4385], ["Cl", "4e", 0.3819, 0.0393, 0.2727]]}}, "notes_on_the_results": {"notes": ["Through its 6 Cl, Tl shares corners with 6 Sb. Through its 6 Cl, Sb shares corners with 6 Tl. That count leaves out Rb.", "Another structure of this formula, one from the Materials Project in space group Fm-3m, lies 57 meV per atom above the crystal.", "No moments survive from a start with parallel spins.", "The band gap is direct, at Γ."], "on_the_method": {"known_error": "On compounds with a large volume per atom in our tests, it missed measured formation enthalpies by 0.06 eV per atom and volumes by 1.7% on average. Its competing phases and elements may have used any of our builds. Put on one zero, their energies agreed within 0.13 meV per atom in nine of ten, but about one magnetic run in fifty ended in another state."}}, "run_times": {"relaxation_and_ground_state": ["The learned potential PET-MAD, first guess at the structure, which DFT may not use (20 atoms): 14 s on 4 vCPUs (AMD EPYC).", "Our DFT code, r²SCAN+rVV10 single point (20 atoms, 18 k-points, spin-polarised): 14 s on 16 vCPUs (Intel Xeon).", "Our DFT code, r²SCAN+rVV10 single point (20 atoms, 12 k-points): 12 s on 4 vCPUs (Intel Xeon).", "Our DFT code, r²SCAN+rVV10 relaxation, 2 runs (20 atoms): 15 s (18 k-points, 7 steps) and 18 s (60 k-points, 2 steps) on 16 vCPUs (Intel Xeon).", "Our DFT code, r²SCAN+rVV10 single point with band energies, 2 runs (20 atoms, 24 k-points): 11 s (bands at 11 k-points) and 20 s (bands at 68 k-points) on 16 vCPUs (Intel Xeon).", "Our DFT code, r²SCAN+rVV10+SOC single point with band energies, 2 runs (20 atoms, 12 k-points): 22 s (bands at 12 k-points) and 24 s (with a search for the band edges over many further k-points) on 16 vCPUs.", "Together these used 35 vCPU-minutes."]}}